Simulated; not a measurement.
{"formula": "TlAcTiS4", "space_group": "P2_1/m", "property": "orbital make-up of the electronic states", "method": {"name": "r²SCAN+rVV10, with Löwdin's projections of the states", "program": "our DFT code", "known_error": "In our tests on 61 crystals, our DFT code and VASP agreed within 0.05 eV on a centre and 1 point on a share nine times in ten, but another choice of orbitals often changes a share by 10 to 60% of itself, and typically moves a centre by 0.1 eV, or by 0.3 for an early metal's d and 0.7 for a metal's p."}, "notes": ["Our DFT code projects the states on free atoms' orbitals, made orthogonal by Löwdin's method, and our own script averages over energy, so counts and shares are approximate.", "A shell's centre is the mean energy of the middle 80% of its filled states, over all its element's atoms, and its marks are the means around their 10% and 90% points. Its count includes its share of the bonds, so a formally empty shell has one too.", "Energies are from the valence-band top, and states are counted down to −12 eV, or −17 for Tl 6s, Tl 6p, Ac 6d, Ti 3d and S 3p. A shell may have gaps between its marks, so its centre is a mean and needn't be a level. Weight in a distant band can pull a mark far out, and the centre too.", "The shares of the highest filled and the lowest empty state are means over any states that are degenerate with them. Those within 0.3 eV can differ, since a flatter band nearby can outweigh that state.", "The rest of the states lies in shells that aren't named, such as most elements' outer s, or in no orbital, as between the atoms. Most metals' empty p shells aren't projected on, so their neighbours' counts and shares take in part of that weight.", "The d shell of Ac is wide enough to take in part of the neighbours' states, so its weight in the filled states can be too high.", "The f shell of Ac is empty in the free atom, so its count is mixed in from other states, and its weight in the filled states depends much on the projection.", "r²SCAN puts the empty f levels of Ac too low, so their share of the lowest empty states can be too high.", "These states are calculated without spin–orbit coupling, which would split Tl 6p.", "The remaining notes are on the crystal's structure and ground state.", "The gap in r²SCAN+rVV10 is typically 20 to 30% too narrow, by our tests."], "structure": {"cell": {"a": 7, "b": 6.67, "c": 8.672, "beta": 108.02}, "sites": [["Tl", "2e", 0.2098, 0.25, 0.4323], ["Ac", "2e", 0.264, 0.25, 0.944], ["Ti", "2e", 0.706, 0.25, 0.7997], ["S", "2e", 0.8949, 0.25, 0.0633], ["S", "2e", 0.9092, 0.25, 0.6436], ["S", "4f", 0.5083, 0.0081, 0.2349]], "relaxed_in": "r²SCAN+rVV10", "starting_structure": "a calculated one from the Alexandria database"}, "values": {"filled_shells": {"Tl 6s": {"electrons_per_atom": 1.9, "centre_eV": -3.48, "lower_mark_eV": -4.6, "upper_mark_eV": -0.6}, "Tl 6p": {"electrons_per_atom": 0.8, "centre_eV": null, "lower_mark_eV": null, "upper_mark_eV": -1.1}, "Ac 6d": {"electrons_per_atom": 1.8, "centre_eV": null, "lower_mark_eV": null, "upper_mark_eV": -0.8}, "Ac 5f": {"electrons_per_atom": 0.5, "centre_eV": -2.99, "lower_mark_eV": -11.2, "upper_mark_eV": -0.4}, "Ti 3d": {"electrons_per_atom": 2.7, "centre_eV": null, "lower_mark_eV": null, "upper_mark_eV": -0.8}, "S 3p": {"electrons_per_atom": 4.6, "centre_eV": -1.56, "lower_mark_eV": -3.0, "upper_mark_eV": -0.4}}, "shares_within_0.3_eV_of_the_valence_band_top_percent": {"S 3p": 83, "Tl 6s": 5, "Ti 3d": 4, "Ac 5f": 2, "Ac 6d": 2, "Tl 6p": 1, "the rest": 3}, "shares_within_0.3_eV_of_the_conduction_band_bottom_percent": {"Ti 3d": 59, "S 3p": 13, "Ac 6d": 12, "Tl 6p": 6, "Ac 5f": 3, "the rest": 7}, "shares_of_the_highest_filled_state_percent": {"S 3p": 88, "Ti 3d": 5, "Ac 5f": 3, "Ac 6d": 2, "the rest": 2}, "shares_of_the_lowest_empty_state_percent": {"Ti 3d": 71, "S 3p": 8, "Ac 6d": 8, "Tl 6p": 4, "Ac 5f": 3, "the rest": 6}}, "ground_state": {"method": "r²SCAN+rVV10", "program": "our DFT code", "energy_above_hull_meV_per_atom": 32, "magnetic_order": "none"}, "notes_on_the_results": {"notes": ["Part of Tl 6p lies far down, among the s bands, which pull its lower mark down to −11.6 eV, and can pull its centre too, which comes out at −3.66 eV, so neither is given as a value.", "Part of Ac 6d lies far down, among the s bands, which pull its lower mark down to −11.4 eV, and can pull its centre too, which comes out at −3.49 eV, so neither is given as a value.", "Part of Ti 3d lies far down, among the s bands, which pull its lower mark down to −6.3 eV, and can pull its centre too, which comes out at −1.81 eV, so neither is given as a value."]}, "run_times": {"this_property": ["Our DFT code, r²SCAN+rVV10 single point with density of states (14 atoms, 48 k-points, 567-point k-mesh for the density of states): 43 s on 16 vCPUs (Intel Xeon)."]}}